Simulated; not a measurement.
{"formula": "SiAs4Se8", "space_group": "F-43m", "property": "Seebeck coefficient against doping and temperature", "of": {"carriers": "electrons"}, "method": {"name": "Boltzmann equation at a constant relaxation time, on r²SCAN's bands with spin–orbit coupling and without rVV10", "program": "The DFT code and BoltzTraP2 26.3.1", "known_error": "In our tests on 18 doped crystals with gaps under 1 eV in r²SCAN, it missed 76 measured coefficients by 24 μV/K in the median, and nine in ten by under 100."}, "notes": ["BoltzTraP2 interpolated the bands from 90 k-points that symmetry leaves distinct, and misses further points near the edges by about 1 meV.", "Each mass is that of one parabolic band with as many electrons and the same conductivity or Seebeck coefficient. Those are of the electrons alone, and count the undoped crystal's own among them.", "While one sign of carrier conducts, the coefficient depends on how the relaxation time changes with energy, and not on its length. The second set of values has scattering in proportion to the density of states, which in doped crystals missed measurements by more, nearly always falling short, and sometimes had the wrong sign.", "The highest power factor is sought among the dopings of 10¹⁷ to 10²¹ per cm³ that give the coefficient the carriers' own sign, and leave the Fermi level within 0.5 eV of the gap.", "Doping only moves the Fermi level in the static crystal's bands, which is crude at 10²¹ per cm³. Phonon drag and polarons are left out, and whether the crystal can be so doped or so heated isn't calculated."], "caution": "Some of these results are doubtful; see the notes after them.", "values": {"net_doping_per_cm3": [1e+18, 1e+19, 1e+20, 1e+21], "seebeck_coefficient_microvolt_per_K": {"300 K": [-422, -230, -80, -20], "600 K": [-506, -320, -144, -38], "900 K": [-248, -353, -190, -54]}, "seebeck_coefficient_with_scattering_by_density_of_states_microvolt_per_K": {"300 K": [-367, -180, -44, 12], "600 K": [-454, -262, -90, 14], "900 K": [-380, -306, -128, 6]}, "conductivity_over_relaxation_time_1e18_per_ohm_m_s": {"300 K": [0.12, 1.2, 11, 64], "600 K": [0.11, 1.1, 10, 61], "900 K": [0.33, 1.0, 9.2, 56]}, "undoped_seebeck_coefficient_microvolt_per_K": {"600 K": -241, "900 K": -165}, "undoped_seebeck_coefficient_with_scattering_by_density_of_states_microvolt_per_K": {"600 K": -545, "900 K": -375}, "undoped_conductivity_over_relaxation_time_1e18_per_ohm_m_s": {"600 K": 0.019, "900 K": 0.3}, "undoped_carriers_of_each_sign_per_cm3": {"600 K": 1.2e+17, "900 K": 2.1e+18}, "fermi_level_above_the_conduction_band_bottom_eV": {"300 K": [-0.06, 0.0, 0.12, 0.45], "600 K": [-0.18, -0.06, 0.1, 0.43], "900 K": [-0.25, -0.14, 0.06, 0.41]}, "conductivity_mass_in_electron_masses": {"300 K": [0.23, 0.23, 0.26, 0.44], "600 K": [0.25, 0.26, 0.28, 0.46], "900 K": [0.29, 0.29, 0.31, 0.5]}, "seebeck_mass_in_electron_masses": {"300 K": [0.57, 0.57, 0.6, 0.66], "600 K": [0.59, 0.6, 0.62, 0.64], "900 K": [0.62, 0.62, 0.63, 0.61]}, "highest_power_factor_over_relaxation_time_1e10_W_per_m_K2_s": {"300 K": 7.8, "600 K": 21, "900 K": 35}, "doping_at_that_power_factor_per_cm3": {"300 K": 4e+19, "600 K": 1e+20, "900 K": 2e+20}, "seebeck_coefficient_at_that_power_factor_microvolt_per_K": {"300 K": -138, "600 K": -141, "900 K": -152}, "gap_of_these_bands_eV": 0.67}, "structure": {"cell": {"a": 10.911}, "sites": [["Si", "4a", 0, 0, 0], ["As", "16e", 0.3853, 0.3853, 0.3853], ["Se", "16e", 0.1207, 0.1207, 0.1207], ["Se", "16e", 0.6193, 0.6193, 0.6193]], "relaxed_in": "r²SCAN+rVV10", "starting_structure": "a calculated one from the Open Quantum Materials Database"}, "ground_state": {"method": "r²SCAN+rVV10", "program": "dft", "energy_above_hull_meV_per_atom": 49, "magnetic_order": "none"}, "notes_on_the_results": {"notes": ["The undoped crystal's own electrons and holes change the coefficient by 10 μV/K or more up to 10¹⁹ per cm³ at 900 K, and the second set's often at heavier doping and lower temperature too. Those values hang on the gap, and on giving electrons and holes the same relaxation time. r²SCAN usually makes a gap too narrow. HSE06 gives these bands a gap of 0.98 eV.", "The bands have a gap of 0.67 eV, against a gap of 0.71 eV without spin–orbit coupling.", "Within 0.3 eV of their bottom, the conduction bands have minima at L (4 valleys). Valleys with a barrier of under 15 meV between them count as one.", "The undoped values hang on the gap, and the coefficient above all on the assumption that electrons and holes have the same relaxation time. At 300 K the gap is too wide for the sums to give them.", "The remaining notes are on the crystal's structure and ground state.", "At its size, the gap in r²SCAN+rVV10 is typically 20 to 40% too narrow, by our tests, and can be under half the real one."]}, "run_times": {"this_property": ["r²SCAN single point, 2 runs (13 atoms): 17 s (5×5×5 k-mesh) and 18 s (3×3×3 k-mesh) on 4 vCPUs (Intel Xeon Platinum 8259CL).", "r²SCAN single point with band energies, 2 runs (13 atoms, 4×4×4 k-mesh): 17 s (bands at 21 k-points) and 30 s (bands at 34 k-points) on 4 vCPUs.", "r²SCAN+SOC single point with band energies, 2 runs (13 atoms, 4×4×4 k-mesh): 35 s (bands at 3 k-points) and 79 s (bands at 10 k-points) on 4 vCPUs (Intel Xeon 6975P-C).", "r²SCAN+SOC single point with band energies, 2 runs (13 atoms, 4×4×4 k-mesh): 60 s (bands at 62 k-points) and 66 s (bands at 51 k-points) on 16 vCPUs (AMD EPYC).", "BoltzTraP2, band interpolation and Boltzmann transport (13 atoms, 18 bands, 90 irreducible k-points): 9 s on 4 vCPUs (AMD EPYC).", "BoltzTraP2, band interpolation and search for valleys (13 atoms, 18 bands, 90 irreducible k-points): 6 s on 4 vCPUs (AMD EPYC).", "Together these used 48 vCPU-minutes."]}}